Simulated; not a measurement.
{"defect": "Y in place of Hf", "place": "10.5 Å from the electrode's outer plane at interface 2, in the monoclinic HfO₂", "stack": "monoclinic HfO₂(010) between Mo(110) electrodes with 5.6 more O per nm²", "series": ["Y in place of the oxide's cation, in a stack of monoclinic HfO₂(010) between Mo(110) electrodes with 5.6 more O per nm², by its depth", "Impurities in place of the oxide's cation in the middle of the oxide, in a stack of monoclinic HfO₂(010) between Mo(110) electrodes with 5.6 more O per nm², by the element", "Y in place of the oxide's cation in the middle of the oxide, for monoclinic HfO₂ between electrodes, by the electrode"], "model": "The clean cell has 255 atoms and an area of 107 Å², with sides of 10.6 and 10.2 Å. It repeats the electrode and the oxide with no vacuum, so it's a shorted capacitor with two interfaces, whose outer planes of metal are 21.5 Å apart. The electrode is 5 atomic planes of bcc Mo(110). It's strained by +2.5% and −1.0% in the plane, to fit the oxide, which has r²SCAN's lattice. The oxide has 6 O atoms beyond its formula for each interface. From interface 1 to 2, its planes of 8 cations have 14, 16, 16, 16, 16, 16, 16 and 14 O atoms before, between and after them. The learned potential PET-MAD annealed its faces from 2200 K, with springs that kept the electrode whole and the layers from mixing. r²SCAN took the lowest of 3 such stacks, tried 14 local disturbances on it (none of the last round lowered it by over 0.06 eV), and relaxed its atoms and period. It is one model, and a real interface has many structures.", "method": "Plane-wave PAW DFT, with waves that fade out about a cutoff of 510 eV and end at 561, a shifted 2×2×1 k-mesh and 0.2 eV of Gaussian smearing, extrapolated to none. The meta-GGA r²SCAN and the screened hybrid HSE06 each relaxed all the atoms, and the meta-GGA LAK is a single point on r²SCAN's structures. Each functional's last run had a search for lower electronic states, and a free spin unless a note says otherwise. A hybrid gives the oxide the widest gap of these, and is the least suited to the metal. The learned potential PET-MAD relaxed 14 starts at this site. r²SCAN relaxed 2 of the resulting forms, and then the lowest with its ions moved as for a higher and a lower charge. HSE06 began from r²SCAN's lowest, from any near rival of another charge, and with those moves if a level lay near the Fermi level. Before r²SCAN's lowest form was chosen, another learned potential relaxed 64 distortions of the best so far, which gave no new form to try. The lattice is the clean stack's. Every formation energy includes r²SCAN's step to a 4×4×1 mesh, which is +0.00 eV. The oxide's band edges are its bulk's in the same functional, lined up by the potential at its inner atoms. The cell is neutral, so any charge on the defect comes from the electrodes, whose Fermi level sets it. Every value is for this cell's 9.4 × 10¹³ defects per cm², with no correction to a lone defect. Inside the oxide that density favours smaller charges, lowers a positive defect's levels and raises a negative one's. No value has vibrations or temperature.", "known_errors": "Against 10 measured barriers for electrons, in stacks with stoichiometric interfaces, HSE06 was 1.34 eV off on average (42% of their size), mostly too low. That failed our check, as it did no better between like cases than predicting no change. Against 8 measured barriers for electrons, in stacks with oxidised interfaces, HSE06 was 0.80 eV off on average (25% of their size), mostly too low. That failed our check, as it did no better between like cases than predicting no change. A defect's shift of the barrier had the measured sign in 9 of 9 cases in HSE06, as a median over sites, though 7 of those medians were under 0.1 eV. No formation energy or size of a shift was checked. Where this model's barriers differ from a real gate's, a defect inside the oxide can take another charge there, and its energy differs by about its charge times that. In r²SCAN, doubling the cell's area (at one k-point) lowered the formation energies of charged defects inside the oxide by 0.07 to 0.21 eV in HfO₂ (four cases, averaging 3.5% of their mean size) and by 0.4 to 0.5 eV in SiO₂ (three, 23%). It moved two in amorphous Al₂O₃ by −0.1 and +0.7 eV, the second of which had rebuilt the small cell's glass, and two at an interface by up to 0.06 eV. A harder search, from other random starts, agreed within 0.02 eV in 22 of 23 sampled cases, and lowered one O vacancy in a glass by 1.4 eV (23%). Both used only PET-MAD. Further starts from another learned potential lowered 5 of 50 cases by over 0.1 eV, by a median of 0.4 eV (19%) and up to 4.8, and the method says whether this case had those. No search annealed, so a lower form can still be missed, above all in a glass.", "conventions": "A formation energy exchanges atoms with hcp Y and hcp Hf. A solid element has its r²SCAN structure and no spin, and a hybrid's energy for a metal is a doubtful zero. Edges and peaks count from the Fermi level, and the near atoms' places from the defect, with z rising through the oxide from interface 1 to 2. The barrier runs from the Fermi level to the oxide's conduction edge, and HSE06's is for its own relaxed stack. The bands' shift fades towards a far electrode because the two are shorted. A peak is one in the density of Kohn–Sham states on the oxide's atoms near the defect, between −5 and +2.8 eV, and isn't a charge transition level. An orbital of both spins that lay wholly on those atoms would count as two states. The defect's charge state counts from the clean site, and is inferred from the count of electrons, the spin and the electrode's gain of Bader electrons, where those agree. Other charge states are given if they were found within 0.7 eV in r²SCAN, or 0.35 in HSE06. The electrode's gain is a tenth to four fifths of the charge, since the oxide's polarisation offsets part of it, and its outer layer can take part.", "the_site_in_the_clean_stack_in_r²SCAN": [{"atom": "Hf161", "bonds_angstrom": ["O 2.04", "O 2.05", "O 2.14", "O 2.14", "O 2.16", "O 2.23", "O 2.25"], "bader_charge": 2.73}], "formation_energy_eV": {"HSE06": -0.31, "LAK": -0.03, "r²SCAN": -0.29}, "inferred_charge_state": {"HSE06": "−1", "LAK": "−1", "r²SCAN": "−1"}, "electron_barrier_of_the_clean_interface_eV": {"HSE06": 1.55, "LAK": 1.36, "r²SCAN": 1.21}, "agreement_of_the_functionals": {"formation_energy": "within 0.05 eV of zero in some, with a spread of 0.28 eV, or 133% of its mean size"}, "relaxed_structure": {"HSE06": {"bonds_angstrom": {"Y256": {"O153": 2.16, "O177": 2.18, "O149": 2.25, "O164": 2.27, "O175": 2.3, "O145": 2.33, "O171": 2.34}}, "largest_move_of_a_host_atom_angstrom": {"within 5 Å": 0.14, "beyond": 0.05}, "near_atoms_angstrom": {"Y256": [0.0, 0.0, 0.0], "O153": [-0.03, -1.88, -1.07], "O177": [0.93, -1.06, 1.66], "O149": [1.34, 0.96, -1.53], "O164": [-1.85, -1.1, 0.72], "O175": [-1.31, 1.45, 1.21], "O145": [-1.42, 0.94, -1.59], "O171": [1.46, 1.45, 1.11], "Hf156": [-1.77, -2.79, -0.41], "Hf181": [2.63, 0.0, 2.2], "Hf187": [0.05, 2.26, 2.59], "Hf139": [0.05, 2.29, -2.57], "Hf180": [-2.66, -0.01, 2.18], "Hf158": [-2.6, 2.28, -0.39], "Hf159": [2.7, 2.28, -0.41], "O155": [-0.85, 3.32, -1.05], "O141": [2.64, -1.73, -1.92]}}, "r²SCAN": {"bonds_angstrom": {"Y256": {"O153": 2.16, "O177": 2.17, "O149": 2.24, "O164": 2.28, "O175": 2.3, "O145": 2.32, "O171": 2.34}}, "largest_move_of_a_host_atom_angstrom": {"within 5 Å": 0.14, "beyond": 0.05}}}, "electrons": {"HSE06": {"oxide_edges_nearest_the_defect_in_the_clean_stack_eV": {"valence": -4.07, "conduction": 1.61}, "those_edges_as_the_layer_of_defects_shifts_them_eV": {"valence": -3.73, "conduction": 1.95}, "peaks_that_it_adds_in_that_gap": "none found", "bader_electrons_gained_by_the_electrode": -0.39, "bader_charges": {"Y256": 2.26, "O153": -1.37, "O177": -1.36, "O149": -1.41, "O164": -1.36, "O175": -1.42, "O145": -1.41}, "their_changes_from_the_clean_stack": {"O153": -0.01, "O177": 0.0, "O149": 0.0, "O164": 0.0, "O175": -0.01, "O145": 0.0}, "spin_on_the_near_atoms_muB": 0.0, "shift_of_the_oxide's_bands_eV_by_distance_from_that_interface": {"4 Å": 0.15, "7 Å": 0.29, "11 Å": 0.34, "15 Å": 0.25, "17 Å": 0.13}}, "LAK": {"oxide_edges_nearest_the_defect_in_the_clean_stack_eV": {"valence": -3.39, "conduction": 1.41}, "those_edges_as_the_layer_of_defects_shifts_them_eV": {"valence": -3.06, "conduction": 1.75}, "peaks_that_it_adds_in_that_gap": "none found", "bader_electrons_gained_by_the_electrode": -0.4, "bader_charges": {"Y256": 2.27, "O153": -1.37, "O177": -1.37, "O149": -1.41, "O164": -1.37, "O175": -1.42, "O145": -1.41}, "their_changes_from_the_clean_stack": {"O153": 0.0, "O177": 0.0, "O149": 0.0, "O164": 0.0, "O175": -0.01, "O145": 0.0}, "spin_on_the_near_atoms_muB": 0.0, "shift_of_the_oxide's_bands_eV_by_distance_from_that_interface": {"4 Å": 0.15, "7 Å": 0.29, "11 Å": 0.34, "15 Å": 0.25, "17 Å": 0.13}}, "r²SCAN": {"oxide_edges_nearest_the_defect_in_the_clean_stack_eV": {"valence": -3.32, "conduction": 1.26}, "those_edges_as_the_layer_of_defects_shifts_them_eV": {"valence": -3.0, "conduction": 1.58}, "peaks_that_it_adds_in_that_gap": "none found", "bader_electrons_gained_by_the_electrode": -0.38, "bader_charges": {"Y256": 2.24, "O153": -1.34, "O177": -1.34, "O149": -1.39, "O164": -1.34, "O175": -1.39, "O145": -1.39}, "their_changes_from_the_clean_stack": {"O153": -0.01, "O177": 0.0, "O149": 0.0, "O164": 0.0, "O175": 0.0, "O145": 0.0}, "spin_on_the_near_atoms_muB": 0.0, "shift_of_the_oxide's_bands_eV_by_distance_from_that_interface": {"4 Å": 0.14, "7 Å": 0.28, "11 Å": 0.32, "15 Å": 0.24, "17 Å": 0.12}}}, "run_times": ["search of the defect's forms with the learned potential PET-MAD (255 atoms): 164 s on 16 vCPUs (AMD EPYC).", "relaxation with r²SCAN (255 atoms): 154 s on 16 vCPUs (AMD EPYC).", "single point with r²SCAN, 4 runs (255 atoms): 282 to 1,104 s each on 32 vCPUs (AMD EPYC).", "relaxation with r²SCAN, 4 runs (255 atoms): 380 to 1,373 s each on 32 vCPUs (AMD EPYC, Intel Xeon).", "relaxations with a learned potential, and not DFT (255 atoms): 11 s on one shared H100.", "single point with HSE06, 2 runs (255 atoms): 220 to 253 s each on one H100.", "relaxation with HSE06 (255 atoms): 40 s on one H200.", "single point with HSE06 (255 atoms): 215 s on one H200.", "relaxation with HSE06 (255 atoms): 947 s on 60 vCPUs (AMD EPYC).", "single point with LAK, 2 runs (255 atoms): 849 to 1,455 s each on 32 vCPUs (AMD EPYC)."]}